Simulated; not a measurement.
{"material": "amorphous Si₆₂B₂₆Mg₁₂ oxynitride with 59% N", "family": "silicate glasses and oxynitrides", "design": {"base": "Si", "second": "B", "second_percent": 26, "third": "Mg", "third_percent": 12, "fourth": null, "fourth_percent": 0, "nitrogen": 59}, "nominal_atomic_percent": {"B": 11.06, "Mg": 5.1, "N": 33.91, "O": 23.56, "Si": 26.37}, "method": "One cell of this glass, which learned potentials quenched from the melt and DFT then relaxed. One cell's values scatter about the glass's. Springs kept the hot anions from pairing. So fast a quench leaves more disorder than a real glass has, and the composition may really crystallise or unmix. VASP then calculated the cells in r²SCAN+rVV10 at one k-point, without spin. A cell counts as relaxed if no force is over 0.15 eV/Å. A learned potential proposes how the ions follow a strain or a field, and directions in which it slides are pinned. That can leave one cell's modulus a fifth too high. The moduli are Voigt's averages, an upper bound. Neighbours are counted within 1.32 times the cation's usual distance to its three nearest anions, and their means are over the cations. The mean bond length averages each kind of bond's median. The formation energy is from the elements' crystals and molecules, whose runs had their own cutoff and k-meshes, with no correction. The electrons' responses are plain r²SCAN's. The spectrum is of independent electrons on a finer mesh, with the empty bands raised by HSE06's shift. Tauc's line is fitted where α is 30,000 to 200,000 per cm, and no gap is given where it ends well below the cells' lowest transitions. The index is at 633 nm, from ε∞ in a finite field, with that spectrum's dispersion.", "check_against_measurements": {"summary": "Against measurements on dense films and bulk glasses of oxides and oxynitrides, this method's mean error, and its root-mean-square error in a change, were: density 1% low and 5% (45 cases); Young's modulus 18% low and 21% (29 cases); index 1% high and 3% (34 cases); dielectric constant κ 3% low and 37% (76 cases); Tauc gap 13% low and 23% (31 cases, and 1 with no value). Over amorphous materials of all sorts, they were 1% high and 2% for 50 bond lengths, and 1% high and 13% for 53 coordination numbers. No formation energy or thermal conductivity was compared.", "properties": {"density": {"bar": "met", "least_change_taken_as_resolved": "12%"}, "Young's modulus": {"bar": "missed, with an error in a change of 21% (23% among films), against a bar of 11% and 64% for predicting no change", "least_change_taken_as_resolved": "26%"}, "refractive index": {"bar": "missed, with an error in a change of 4.1% among films, against a bar of 3.5% and 19% for predicting no change", "least_change_taken_as_resolved": "7%"}, "dielectric constant κ": {"bar": "missed, with an error in a change of 37% (45% among films), against a bar of 15% and 90% for predicting no change", "least_change_taken_as_resolved": "45%"}, "Tauc gap": {"bar": "missed, with an error in a change of 23%, against a bar of 9% and 39% for predicting no change", "least_change_taken_as_resolved": "26%"}, "mean bond length": {"bar": "missed, with an error in a change of 2.7% among films, against a bar of 2% and 22% for predicting no change", "least_change_taken_as_resolved": "4%"}, "mean coordination number": {"bar": "missed, with an error in a change of 13% (15% among films), against a bar of 10% and 69% for predicting no change", "least_change_taken_as_resolved": "17%"}}}, "atoms_in_the_cell": {"B": 11, "Mg": 5, "N": 35, "O": 23, "Si": 27}, "density_g_per_cm3": 2.822, "youngs_modulus_gpa": 199.323, "mean_coordination": 3.86, "mean_bond_length_angstrom": 1.707, "formation_energy_ev_per_atom": -1.748, "bulk_modulus_gpa": 140.944, "shear_modulus_gpa": 78.827, "failures": [], "structure_from_the_learned_potential": {"cubic_cell_side_angstrom": 10.315, "positions_angstrom": {"B": [[10.047, 1.015, 10.181], [1.898, 5.391, 1.101], [1.983, 1.562, 9.537], [6.719, 9.986, 1.819], [0.505, 6.74, 2.786], [4.763, 3.294, 8.279], [9.773, 4.839, 1.762], [7.868, 1.258, 9.171], [7.711, 7.577, 1.385], [8.867, 2.739, 1.39], [0.617, 3.301, 0.284]], "Mg": [[6.42, 9.49, 7.734], [2.906, 3.585, 3.608], [0.105, 6.563, 10.079], [0.014, 9.489, 2.181], [5.477, 3.251, 5.944]], "N": [[7.489, 1.65, 5.071], [4.75, 6.121, 0.565], [5.44, 7.765, 4.775], [9.693, 5.807, 2.786], [4.849, 5.617, 3.322], [9.742, 6.905, 8.159], [2.227, 5.741, 9.896], [8.312, 7.134, 4.741], [0.062, 8.611, 0.143], [7.319, 4.349, 3.85], [4.436, 9.626, 7.522], [1.686, 6.675, 1.974], [9.982, 1.451, 6.361], [0.087, 8.857, 6.074], [8.783, 0.39, 9.827], [7.254, 2.496, 9.715], [1.183, 0.745, 4.523], [5.581, 3.537, 1.529], [1.46, 3.522, 5.199], [5.785, 4.322, 8.037], [1.966, 9.614, 2.321], [9.975, 2.272, 0.62], [4.291, 6.926, 8.264], [2.896, 8.359, 0.078], [7.848, 2.023, 2.186], [1.03, 0.531, 9.752], [4.342, 8.13, 2.41], [4.544, 2.24, 7.42], [1.572, 2.985, 9.586], [6.85, 6.867, 7.11], [7.683, 9.037, 1.271], [0.582, 4.606, 0.943], [1.837, 8.324, 8.044], [6.357, 9.927, 3.258], [7.003, 6.746, 2.312]], "O": [[3.282, 7.528, 5.879], [7.702, 8.425, 8.879], [8.113, 3.288, 7.251], [4.894, 3.108, 4.155], [3.999, 3.757, 9.491], [7.565, 0.905, 7.811], [9.632, 2.807, 3.908], [2.145, 0.549, 6.976], [8.942, 9.747, 3.962], [8.522, 7.078, 0.426], [0.881, 6.26, 6.143], [2.943, 4.423, 1.581], [2.499, 4.636, 7.405], [3.237, 1.136, 9.257], [3.811, 10.141, 4.224], [7.908, 5.31, 9.041], [4.967, 5.419, 5.989], [8.662, 4.096, 1.496], [0.243, 7.915, 3.489], [2.751, 1.9, 2.733], [6.089, 0.606, 0.98], [7.231, 9.333, 5.826], [2.846, 5.458, 4.7]], "Si": [[1.481, 9.103, 9.63], [3.474, 8.219, 7.342], [0.571, 7.542, 7.135], [5.28, 6.716, 2.125], [8.122, 6.829, 8.329], [5.428, 5.93, 7.473], [4.207, 6.425, 4.877], [8.07, 5.947, 3.452], [8.717, 8.946, 10.139], [0.468, 2.261, 4.956], [4.914, 9.067, 3.735], [7.461, 10.314, 4.47], [7.335, 3.872, 8.592], [8.376, 1.791, 6.618], [3.625, 0.783, 7.692], [6.547, 2.188, 1.032], [1.82, 4.96, 5.895], [4.36, 4.445, 0.753], [5.674, 4.16, 3.238], [6.907, 7.666, 5.576], [2.71, 8.249, 1.79], [9.548, 8.348, 4.686], [2.409, 4.32, 8.966], [0.827, 0.148, 6.09], [2.489, 0.489, 3.391], [3.572, 6.887, 9.812], [8.038, 2.757, 3.77]]}}, "structure_relaxed_by_dft": {"cubic_cell_side_angstrom": 10.3, "positions_angstrom": {"B": [[10.032, 1.014, 10.169], [1.896, 5.382, 1.101], [1.977, 1.561, 9.516], [6.708, 9.964, 1.81], [0.514, 6.728, 2.788], [4.757, 3.284, 8.27], [9.762, 4.824, 1.767], [7.845, 1.256, 9.163], [7.713, 7.559, 1.382], [8.85, 2.729, 1.397], [0.608, 3.297, 0.273]], "Mg": [[6.417, 9.478, 7.716], [2.899, 3.588, 3.598], [0.108, 6.557, 10.069], [0.012, 9.484, 2.182], [5.441, 3.309, 5.944]], "N": [[7.475, 1.645, 5.068], [4.744, 6.112, 0.564], [5.427, 7.755, 4.778], [9.692, 5.787, 2.798], [4.848, 5.615, 3.321], [9.74, 6.894, 8.156], [2.235, 5.729, 9.881], [8.304, 7.123, 4.742], [0.069, 8.602, 0.148], [7.308, 4.345, 3.865], [4.436, 9.614, 7.496], [1.689, 6.666, 1.969], [9.961, 1.443, 6.353], [0.085, 8.848, 6.072], [8.776, 0.389, 9.799], [7.241, 2.491, 9.706], [1.177, 0.743, 4.514], [5.57, 3.526, 1.533], [1.455, 3.517, 5.184], [5.776, 4.317, 8.034], [1.964, 9.6, 2.322], [9.961, 2.262, 0.629], [4.285, 6.92, 8.247], [2.897, 8.346, 0.079], [7.832, 2.006, 2.192], [1.032, 0.532, 9.745], [4.343, 8.122, 2.404], [4.537, 2.244, 7.394], [1.55, 2.983, 9.542], [6.853, 6.842, 7.099], [7.671, 9.017, 1.263], [0.578, 4.603, 0.936], [1.84, 8.31, 8.033], [6.343, 9.915, 3.25], [7.008, 6.729, 2.311]], "O": [[3.265, 7.514, 5.862], [7.69, 8.41, 8.854], [8.117, 3.282, 7.249], [4.875, 3.108, 4.158], [3.988, 3.753, 9.479], [7.538, 0.895, 7.798], [9.615, 2.799, 3.905], [2.145, 0.553, 6.962], [8.933, 9.735, 3.947], [8.513, 7.058, 0.409], [0.867, 6.256, 6.117], [2.941, 4.412, 1.587], [2.49, 4.638, 7.385], [3.236, 1.134, 9.237], [3.789, 10.113, 4.229], [7.906, 5.295, 9.032], [4.958, 5.407, 5.984], [8.643, 4.086, 1.51], [0.244, 7.91, 3.483], [2.744, 1.905, 2.729], [6.07, 0.597, 0.964], [7.22, 9.32, 5.818], [2.845, 5.445, 4.683]], "Si": [[1.487, 9.096, 9.623], [3.469, 8.216, 7.323], [0.574, 7.531, 7.129], [5.284, 6.712, 2.12], [8.117, 6.812, 8.322], [5.427, 5.925, 7.469], [4.2, 6.416, 4.869], [8.069, 5.932, 3.454], [8.711, 8.931, 10.115], [0.464, 2.255, 4.947], [4.905, 9.056, 3.732], [7.45, 0.002, 4.458], [7.325, 3.862, 8.584], [8.353, 1.782, 6.614], [3.63, 0.785, 7.669], [6.531, 2.176, 1.035], [1.809, 4.955, 5.876], [4.355, 4.437, 0.758], [5.663, 4.152, 3.237], [6.897, 7.651, 5.573], [2.709, 8.237, 1.792], [9.537, 8.339, 4.683], [2.404, 4.317, 8.945], [0.826, 0.15, 6.081], [2.483, 0.49, 3.384], [3.572, 6.88, 9.793], [8.02, 2.752, 3.772]]}}, "run_times": ["melt and quench on the learned potential PET-MAD-S 1.6 (with VASP's single points, to correct its pressure), 6 runs (96 to 101 atoms): 4,671 to 5,143 s each on 4 vCPUs (AMD EPYC).", "r²SCAN+rVV10 relaxation in VASP, 6 runs (96 to 101 atoms): 159 to 452 s each on 16 vCPUs (AMD EPYC).", "r²SCAN response to a field in VASP, 4 runs (96 to 101 atoms): 905 to 2,482 s each on 16 vCPUs (AMD EPYC).", "r²SCAN+rVV10 force constants in VASP, 4 runs (96 to 101 atoms): 343 to 544 s each on 16 vCPUs (AMD EPYC).", "r²SCAN+rVV10 elastic constants in VASP, 6 runs (96 to 101 atoms): 738 to 2,128 s each on 16 vCPUs (AMD EPYC).", "HSE06 levels in VASP, 4 runs (96 to 101 atoms): 66 to 143 s each on 16 vCPUs (AMD EPYC).", "r²SCAN optical spectrum in VASP, 4 runs (96 to 101 atoms): 447 to 1,012 s each on 16 vCPUs (AMD EPYC)."]}